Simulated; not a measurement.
{"formula": "RbAmTe4", "space_group": "P4/nbm", "property": "band gap", "method": {"name": "HSE06, without phonons or spin–orbit coupling", "program": "dft", "known_error": "In our tests HSE06 left no gap in two magnets that are measured to have one of about 1 eV or more."}, "notes": ["The calculation keeps the crystal's symmetry, so it could miss a gap that needs orbitals or charges to order, or atoms to pair.", "The remaining notes are on the crystal's structure and ground state.", "Nearly all the compounds of Am from which the hull is built are copies of like elements' compounds, so a missing competing phase is likelier than usual.", "A partly filled 5f shell has several states in r²SCAN, and a calculation can end in one that is up to 0.1 eV per atom above the lowest, with another gap and another ranking of the magnetic orders. In our tests, r²SCAN's volumes for metals with moments on americium ran from 4 to 15% too large. In our tests against measurement, r²SCAN bound trivalent americium too weakly, by about 0.8 eV for each Am atom, and tetravalent by 0.4. So it can make americium divalent where it really isn't.", "The ground state's moments on americium are the spins alone, without the orbital moments that spin–orbit coupling brings. In trivalent americium, the usual kind, the orbital moment cancels the spin, so americium may really have no moment.", "DFT can miss strong correlation in the 5f bands of americium, so the real states at the Fermi level may be quite different.", "r²SCAN+rVV10 can give a metal moments that are too large, or that the real one lacks, and can choose the wrong order."], "caution": "The crystal's structure or ground state is in some doubt; see the notes after the results.", "values": {"band_gap_eV": 0.0}, "structure": {"origin_choice": 2, "cell": {"a": 6.822, "c": 9.26}, "sites": [["Rb", "2a", 0.25, 0.25, 0], ["Am", "2b", 0.25, 0.25, 0.5], ["Te", "8m", 0.1053, 0.8947, 0.2886]], "relaxed_in": "r²SCAN+rVV10", "starting_structure": "a guess, made by putting other elements into another crystal's structure, with its cell estimated from like compounds, by learned potentials and a fit to DFT's volumes"}, "ground_state": {"method": "r²SCAN+rVV10", "program": "dft", "energy_above_hull_meV_per_atom": 4, "band_gap_eV": 0.0, "band_gap_with_spin_orbit_eV": 0.0, "magnetic_order": "ferromagnetic", "kind_of_order_is_decided_in_this_method": false}, "notes_on_the_results": {"notes": ["It isn't counted as a half-metal in HSE06: the majority spin has a gap of 0.21 eV, but the Fermi level lies at or beyond its upper edge.", "The remaining notes are on the crystal's structure and ground state.", "The magnetic order is undecided, since the lowest states are too close to rank with confidence.", "Spin–orbit coupling takes the ground state's density of states at the Fermi level from 0.47 to 0.81 per eV per atom. So large a change may come from a sharp peak, and is then unreliable."]}, "run_times": {"this_property": ["HSE06 single point with band energies (12 atoms, 32 k-points, bands at 2 k-points, spin-polarised): 21 min on 16 vCPUs (Intel Xeon).", "HSE06 single point with band energies (12 atoms, 32 k-points, bands at 2 k-points, spin-polarised): 18 min on 32 vCPUs (Intel Xeon).", "PBEsol+U single point, 3 runs (12 atoms, 8 k-points, spin-polarised): 16 to 25 s each on 4 vCPUs (Intel Xeon), summing to 64 s.", "PBEsol+U search for the lowest filling of the orbitals (12 atoms, 8 k-points, spin-polarised, light settings): 14 s on 4 vCPUs (Intel Xeon).", "Together these used 15 vCPU-hours."]}}